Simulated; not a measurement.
{"formula": "Cs2RbH3", "space_group": "P-3m1", "property": "band gap", "method": {"name": "HSE06, without phonons or spin–orbit coupling, but for the values that name the coupling", "program": "dft", "known_error": "In our tests on 150 semiconductors to which it gave 1 to 4 eV, HSE06 missed the measured gap by 0.3 eV on average, and was up to about 1 eV too narrow in ionic ones."}, "structure": {"cell": {"a": 4.352, "c": 10.753}, "sites": [["Cs", "2d", "1/3", "2/3", 0.3277], ["Rb", "1a", 0, 0, 0], ["H", "1b", 0, 0, 0.5], ["H", "2d", "1/3", "2/3", 0.8471]], "relaxed_in": "r²SCAN+rVV10", "starting_structure": "a calculated one from the Open Quantum Materials Database"}, "values": {"band_gap_eV": 3.34, "gap_type": "indirect, but nearly direct", "valence_top_at": "A", "conduction_bottom_at": "L", "least_direct_gap_eV": 3.36, "least_direct_gap_at": "A", "band_gap_with_spin_orbit_eV": 3.34}, "ground_state": {"method": "r²SCAN+rVV10", "program": "dft", "energy_above_hull_meV_per_atom": 8, "band_gap_eV": 2.67, "magnetic_order": "none"}, "notes_on_the_results": {"notes": ["Spin–orbit coupling doesn't change the gap in r²SCAN on this structure, and so is taken not to change HSE06's."]}, "run_times": {"this_property": ["HSE06 single point with band energies (6 atoms, 81 k-points, bands at 3 k-points): 11 s on 16 vCPUs (Intel Xeon).", "r²SCAN single point, 2 runs (6 atoms): 6 s (81 k-points) and 8 s (243 k-points) on 4 vCPUs (Intel Xeon).", "r²SCAN single point with band energies, 2 runs (6 atoms, 81 k-points): 15 s (bands at 11 k-points) and 22 s (bands at 59 k-points) on 4 vCPUs (Intel Xeon).", "r²SCAN+SOC single point with band energies (6 atoms, 81 k-points, with a search for the band edges over many further k-points): 10 s on 16 vCPUs (Intel Xeon).", "Together these used 9.0 vCPU-minutes.", "Of these, the runs added for a study of the band edges with spin–orbit coupling (methods run: r²SCAN, r²SCAN+SOC) used 6.1 vCPU-minutes.", "A calculation may also rest on runs that weren't added for it."]}}